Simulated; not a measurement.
{"material": "amorphous Ta₀.₉Al₀.₁O₂.₄ on Si", "family": "amorphous insulators on silicon, germanium and other cubic channels", "design": {"channel": "Si", "host": "Ta", "guest": "Al", "share": 0.1, "nitrogen": 0}, "what": "one periodic stack of amorphous Ta₀.₉Al₀.₁O₂.₄ and Si(001), with two interfaces", "formula": "Al3Ta29O93Si88", "method": "A stack is periodic, with two abrupt interfaces on Si(001), and has no native oxide, interlayer, hydrogen or fixed charge. The insulator has just enough extra anions to take the electrons of the faces' cut bonds. The insulator was melted and quenched between the faces by the learned potential PET-MAD, with every mass set to 25 u, under restraints that keep the channel whole, its back bonds free of anions, the anions apart and the film unpolarised. Then r²SCAN relaxed it for up to about eight steps at one k-point, with the channel's inner planes held, and lined up the two sides by the potentials at their atoms. The insulator's edges are medians over 6 cells of the glass alone, which PET-MAD quenched and r²SCAN relaxed. They are from PBE0 with 1/ε∞ of exact exchange, in one snapshot of PET-MAD's zero-point and 300 K vibrations. The channel's edges are HSE06's at r²SCAN's lattice, with the valence edge raised as spin–orbit coupling raises r²SCAN's. The code is our DFT code, but for the channel's lattice and spin–orbit shift and the glass's ε∞, which are VASP's.", "check_against_measurements": {"summary": "This method failed its check, against internal photoemission from one group on 12 channels and photoemission from seven groups on silicon. Between channels, a change in the insulator's conduction edge over the channel's valence edge was 0.68 eV off (root mean square), where 0.5 was allowed and predicting no change gives 0.70. A change of insulator was 0.69 eV off for electrons, against 0.64, and 0.87 for holes, against 0.92. Without silica, both were about twice as far off as predicting no change. Against internal photoemission, the conduction edges of insulators other than silica lay 0.5 eV too low on silicon, on average, and 0.5 eV too high on germanium. Barriers for holes were 0.7 eV too high on average, and Al₂O₃'s and HfO₂'s on silicon 0.9 to 2.3 eV too high. Nine of the alloy channels weren't compared, SiGe among them. The channel's gap, which the barrier for electrons subtracts, is unchecked, as are the density, the permittivity and the bonds.", "properties": {}}, "caveats": ["The potential feels no long-range field, and it sets where the ions near the interface end up, and so the interface's dipole. Melting eight pairs again in r²SCAN moved their mean barriers by up to 0.7 eV, and the standard errors leave that out.", "A stack has a gap if r²SCAN gives it over 0.3 eV at its one k-point. The others are averaged in, and the mean is unsound if they are the majority.", "By our own rule, a cell is partly crystallised if its cations' strongest Bragg peak is over half a perfect crystal's. Glassy ones have 0.15 to 0.4 of it, and some lie between.", "The hybrid's gaps of these glasses can miss those of real films by about 2 eV either way. Silica's is 9.9 eV against a measured 8.9 (Afanas'ev and Stesmans, 2000)."], "against_photoemission": "This very pair wasn't compared. In the check's Ta₂O₅ on Si, the barrier for holes is 0.53 eV above one group's measured value. This design may miss by another amount.", "this_stack": {"electron_barrier_ev": 1.234, "hole_barrier_ev": 3.395, "r2scan_gap_at_one_k_point_ev": 1.176}, "mean_of_all_stacks": {"electron_barrier_ev": 0.734, "hole_barrier_ev": 3.897, "percent_with_a_gap": 90.0}, "partly_crystallised": false, "strongest_bragg_peak_of_the_cations": 0.313, "mean_atom_of_the_channel_faces": {"bonds_to_insulator_anions": 2.062, "bonds_to_insulator_cations": 0.0, "bonds_along_the_face": 0.0, "share_with_under_four_bonds": 0.0}, "largest_force_left_ev_angstrom": 0.088, "quench_ps": 13.8, "structure_from_learned_potential": {"lattice_angstrom": [[10.88, 0.0, 0.0], [0.0, 10.88, 0.0], [0.0, 0.0, 31.197]], "sites_fractional": [["Si", 0.0235, 0.0061, 0.4311], ["Si", 0.229, 0.2168, 0.4291], ["Si", 0.0194, 0.5111, 0.4394], ["Si", 0.211, 0.7344, 0.4382], ["Si", 0.5154, 0.0326, 0.435], ["Si", 0.7379, 0.2247, 0.4351], ["Si", 0.5175, 0.5156, 0.4333], ["Si", 0.7322, 0.736, 0.4331], ["Si", 0.1236, 0.3739, 0.3934], ["Si", 0.3756, 0.1211, 0.3869], ["Si", 0.1242, 0.8673, 0.3875], ["Si", 0.3661, 0.628, 0.3966], ["Si", 0.6278, 0.3702, 0.393], ["Si", 0.8762, 0.1181, 0.392], ["Si", 0.6193, 0.8799, 0.3941], ["Si", 0.8798, 0.6223, 0.3943], ["Si", 0.9983, 0.2498, 0.3493], ["Si", 0.2498, 0.9948, 0.3463], ["Si", 0.995, 0.7455, 0.3474], ["Si", 0.2498, 0.4997, 0.3502], ["Si", 0.5013, 0.252, 0.3476], ["Si", 0.7478, 0.9976, 0.3489], ["Si", 0.4952, 0.7498, 0.3508], ["Si", 0.7516, 0.4996, 0.3498], ["Si", 0.125, 0.125, 0.3051], ["Si", 0.375, 0.375, 0.3051], ["Si", 0.125, 0.625, 0.3051], ["Si", 0.375, 0.875, 0.3051], ["Si", 0.625, 0.125, 0.3051], ["Si", 0.875, 0.375, 0.3051], ["Si", 0.625, 0.625, 0.3051], ["Si", 0.875, 0.875, 0.3051], ["Si", 0.0, 0.0, 0.2616], ["Si", 0.25, 0.25, 0.2616], ["Si", 0.0, 0.5, 0.2616], ["Si", 0.25, 0.75, 0.2616], ["Si", 0.5, 0.0, 0.2616], ["Si", 0.75, 0.25, 0.2616], ["Si", 0.5, 0.5, 0.2616], ["Si", 0.75, 0.75, 0.2616], ["Si", 0.125, 0.375, 0.218], ["Si", 0.375, 0.125, 0.218], ["Si", 0.125, 0.875, 0.218], ["Si", 0.375, 0.625, 0.218], ["Si", 0.625, 0.375, 0.218], ["Si", 0.875, 0.125, 0.218], ["Si", 0.625, 0.875, 0.218], ["Si", 0.875, 0.625, 0.218], ["Si", 0.0, 0.25, 0.1744], ["Si", 0.25, 0.0, 0.1744], ["Si", 0.0, 0.75, 0.1744], ["Si", 0.25, 0.5, 0.1744], ["Si", 0.5, 0.25, 0.1744], ["Si", 0.75, 0.0, 0.1744], ["Si", 0.5, 0.75, 0.1744], ["Si", 0.75, 0.5, 0.1744], ["Si", 0.125, 0.125, 0.1308], ["Si", 0.375, 0.375, 0.1308], ["Si", 0.125, 0.625, 0.1308], ["Si", 0.375, 0.875, 0.1308], ["Si", 0.625, 0.125, 0.1308], ["Si", 0.875, 0.375, 0.1308], ["Si", 0.625, 0.625, 0.1308], ["Si", 0.875, 0.875, 0.1308], ["Si", 0.9995, 0.0034, 0.0834], ["Si", 0.2476, 0.2538, 0.0858], ["Si", 0.003, 0.496, 0.0887], ["Si", 0.2469, 0.7532, 0.0846], ["Si", 0.5047, 0.9947, 0.0892], ["Si", 0.7491, 0.2538, 0.0856], ["Si", 0.4959, 0.5037, 0.0838], ["Si", 0.7482, 0.7524, 0.0856], ["Si", 0.1065, 0.3651, 0.0422], ["Si", 0.3854, 0.1229, 0.0481], ["Si", 0.1275, 0.8828, 0.0377], ["Si", 0.3636, 0.624, 0.038], ["Si", 0.6275, 0.3805, 0.0405], ["Si", 0.8763, 0.137, 0.0388], ["Si", 0.6153, 0.8717, 0.0404], ["Si", 0.8826, 0.6256, 0.0465], ["Si", 0.9467, 0.2663, 0.9782], ["Si", 0.2818, 0.9986, 0.9989], ["Si", 0.0179, 0.7268, 0.9992], ["Si", 0.2067, 0.5093, 0.9982], ["Si", 0.5166, 0.2308, 0.0013], ["Si", 0.7222, 0.0257, 0.0022], ["Si", 0.4644, 0.7737, 0.9932], ["Si", 0.776, 0.4943, 0.0005], ["O", 0.1227, 0.7815, 0.5628], ["Ta", 0.1151, 0.907, 0.523], ["O", 0.499, 0.4188, 0.8124], ["O", 0.2408, 0.7424, 0.6828], ["O", 0.1168, 0.6231, 0.9819], ["O", 0.2668, 0.2838, 0.5559], ["Ta", 0.3739, 0.3458, 0.7685], ["O", 0.7126, 0.2715, 0.8771], ["O", 0.8107, 0.2277, 0.7586], ["O", 0.8692, 0.2003, 0.9356], ["Ta", 0.5333, 0.7358, 0.7987], ["Ta", 0.4286, 0.4634, 0.8646], ["O", 0.9376, 0.7731, 0.9579], ["O", 0.4901, 0.263, 0.533], ["O", 0.451, 0.6266, 0.6769], ["Ta", 0.1944, 0.9426, 0.8275], ["Ta", 0.8755, 0.867, 0.9118], ["O", 0.6285, 0.1269, 0.4444], ["Ta", 0.4984, 0.6359, 0.6207], ["O", 0.7357, 0.749, 0.4861], ["Ta", 0.9681, 0.0079, 0.6188], ["O", 0.8775, 0.4556, 0.6213], ["O", 0.6501, 0.161, 0.8057], ["O", 0.2206, 0.8182, 0.4811], ["O", 0.1369, 0.1048, 0.6189], ["O", 0.9687, 0.4473, 0.4828], ["O", 0.5897, 0.7895, 0.6303], ["O", 0.2557, 0.2462, 0.7428], ["O", 0.6381, 0.6635, 0.7599], ["O", 0.1139, 0.3958, 0.6325], ["Ta", 0.716, 0.3697, 0.6288], ["O", 0.942, 0.2372, 0.8462], ["O", 0.4482, 0.0244, 0.482], ["O", 0.3566, 0.3229, 0.8868], ["O", 0.1725, 0.7757, 0.8282], ["O", 0.1809, 0.1839, 0.8857], ["O", 0.717, 0.5798, 0.9636], ["Ta", 0.6345, 0.1681, 0.7425], ["O", 0.2416, 0.428, 0.9558], ["Ta", 0.3387, 0.0546, 0.6343], ["Ta", 0.8675, 0.3565, 0.526], ["O", 0.2757, 0.9126, 0.6141], ["O", 0.306, 0.2403, 0.4729], ["O", 0.4132, 0.0908, 0.5796], ["Ta", 0.6395, 0.6409, 0.9131], ["O", 0.072, 0.2521, 0.9478], ["O", 0.047, 0.5499, 0.837], ["O", 0.009, 0.2904, 0.5548], ["O", 0.5075, 0.0489, 0.7529], ["O", 0.7796, 0.5777, 0.8799], ["Ta", 0.3699, 0.1412, 0.5188], ["Ta", 0.7107, 0.1246, 0.9122], ["O", 0.0308, 0.1146, 0.7237], ["Ta", 0.1874, 0.7562, 0.6243], ["O", 0.2556, 0.0968, 0.9609], ["Ta", 0.0171, 0.1389, 0.894], ["O", 0.2835, 0.0354, 0.6956], ["O", 0.7683, 0.5085, 0.5249], ["Ta", 0.1389, 0.2685, 0.5968], ["O", 0.7958, 0.9547, 0.6243], ["Ta", 0.2041, 0.5968, 0.8156], ["O", 0.5461, 0.4879, 0.9067], ["O", 0.3608, 0.4811, 0.7301], ["Ta", 0.2656, 0.262, 0.9352], ["O", 0.5599, 0.6644, 0.8516], ["O", 0.2202, 0.9871, 0.7713], ["Ta", 0.9114, 0.2247, 0.7047], ["O", 0.2232, 0.0379, 0.5279], ["O", 0.9974, 0.9338, 0.4761], ["O", 0.4286, 0.2676, 0.962], ["Ta", 0.4338, 0.3064, 0.5903], ["O", 0.3711, 0.8876, 0.981], ["O", 0.8649, 0.693, 0.7832], ["O", 0.404, 0.1938, 0.8088], ["O", 0.9878, 0.9913, 0.5601], ["O", 0.7991, 0.2625, 0.4817], ["O", 0.5742, 0.2654, 0.6225], ["O", 0.3499, 0.977, 0.8502], ["O", 0.3093, 0.5893, 0.8666], ["O", 0.7656, 0.9819, 0.9543], ["O", 0.178, 0.6257, 0.755], ["Al", 0.4152, 0.9606, 0.7187], ["O", 0.5683, 0.6671, 0.5568], ["O", 0.7639, 0.3094, 0.5713], ["O", 0.6286, 0.6222, 0.4366], ["O", 0.3777, 0.6588, 0.7899], ["O", 0.8123, 0.03, 0.878], ["O", 0.7551, 0.3134, 0.6835], ["O", 0.998, 0.3687, 0.7046], ["O", 0.5633, 0.9009, 0.8123], ["O", 0.2614, 0.431, 0.8071], ["O", 0.8756, 0.3985, 0.9791], ["O", 0.5271, 0.293, 0.7328], ["O", 0.3169, 0.2406, 0.6334], ["O", 0.6287, 0.1394, 0.9776], ["Ta", 0.6701, 0.9143, 0.6626], ["O", 0.1199, 0.6189, 0.4497], ["Ta", 0.7941, 0.2842, 0.8234], ["O", 0.64, 0.5198, 0.6301], ["O", 0.1225, 0.1162, 0.4408], ["O", 0.5133, 0.7193, 0.9484], ["O", 0.4316, 0.8108, 0.7368], ["O", 0.7152, 0.8002, 0.9057], ["Ta", 0.3345, 0.656, 0.7252], ["Al", 0.1868, 0.1059, 0.7346], ["Al", 0.7832, 0.6866, 0.7346], ["O", 0.0687, 0.6302, 0.636], ["O", 0.0097, 0.9878, 0.923], ["O", 0.702, 0.0708, 0.6975], ["O", 0.5136, 0.5045, 0.4862], ["O", 0.4372, 0.4721, 0.5935], ["O", 0.0476, 0.8789, 0.6423], ["O", 0.9206, 0.1648, 0.6465], ["Ta", 0.4946, 0.0633, 0.8284], ["O", 0.3338, 0.6822, 0.6039], ["O", 0.0551, 0.0251, 0.8435], ["O", 0.4883, 0.9877, 0.6655], ["O", 0.558, 0.0857, 0.8848], ["Ta", 0.6415, 0.6111, 0.5096], ["Ta", 0.9795, 0.5082, 0.6639], ["Ta", 0.8879, 0.6158, 0.8355], ["O", 0.9296, 0.77, 0.8656], ["O", 0.7428, 0.8169, 0.7025], ["O", 0.8716, 0.5954, 0.6989], ["O", 0.8176, 0.4467, 0.8117]]}, "structure_after_r2scan": {"lattice_angstrom": [[10.88, 0.0, 0.0], [0.0, 10.88, 0.0], [0.0, 0.0, 31.197]], "sites_fractional": [["Si", 0.025, 0.0106, 0.4321], ["Si", 0.2296, 0.2192, 0.43], ["Si", 0.0215, 0.5161, 0.4405], ["Si", 0.2123, 0.7367, 0.4388], ["Si", 0.5181, 0.0355, 0.4357], ["Si", 0.7378, 0.2267, 0.4362], ["Si", 0.5181, 0.518, 0.4347], ["Si", 0.7343, 0.7387, 0.4339], ["Si", 0.1241, 0.3768, 0.3947], ["Si", 0.3762, 0.1231, 0.388], ["Si", 0.1245, 0.8698, 0.3886], ["Si", 0.3666, 0.6292, 0.3976], ["Si", 0.628, 0.3726, 0.3942], ["Si", 0.8766, 0.1213, 0.3932], ["Si", 0.6209, 0.8821, 0.395], ["Si", 0.8803, 0.6241, 0.3952], ["Si", 0.9999, 0.2513, 0.3497], ["Si", 0.2511, 0.9959, 0.3468], ["Si", 0.9964, 0.7469, 0.3477], ["Si", 0.2501, 0.5008, 0.3504], ["Si", 0.5023, 0.2529, 0.348], ["Si", 0.7492, 0.9997, 0.3492], ["Si", 0.4967, 0.7504, 0.3512], ["Si", 0.7521, 0.5007, 0.3501], ["Si", 0.125, 0.125, 0.3051], ["Si", 0.375, 0.375, 0.3051], ["Si", 0.125, 0.625, 0.3051], ["Si", 0.375, 0.875, 0.3051], ["Si", 0.625, 0.125, 0.3051], ["Si", 0.875, 0.375, 0.3051], ["Si", 0.625, 0.625, 0.3051], ["Si", 0.875, 0.875, 0.3051], ["Si", 0.0, 0.0, 0.2616], ["Si", 0.25, 0.25, 0.2616], ["Si", 0.0, 0.5, 0.2616], ["Si", 0.25, 0.75, 0.2616], ["Si", 0.5, 0.0, 0.2616], ["Si", 0.75, 0.25, 0.2616], ["Si", 0.5, 0.5, 0.2616], ["Si", 0.75, 0.75, 0.2616], ["Si", 0.125, 0.375, 0.218], ["Si", 0.375, 0.125, 0.218], ["Si", 0.125, 0.875, 0.218], ["Si", 0.375, 0.625, 0.218], ["Si", 0.625, 0.375, 0.218], ["Si", 0.875, 0.125, 0.218], ["Si", 0.625, 0.875, 0.218], ["Si", 0.875, 0.625, 0.218], ["Si", 0.0, 0.25, 0.1744], ["Si", 0.25, 0.0, 0.1744], ["Si", 0.0, 0.75, 0.1744], ["Si", 0.25, 0.5, 0.1744], ["Si", 0.5, 0.25, 0.1744], ["Si", 0.75, 0.0, 0.1744], ["Si", 0.5, 0.75, 0.1744], ["Si", 0.75, 0.5, 0.1744], ["Si", 0.125, 0.125, 0.1308], ["Si", 0.375, 0.375, 0.1308], ["Si", 0.125, 0.625, 0.1308], ["Si", 0.375, 0.875, 0.1308], ["Si", 0.625, 0.125, 0.1308], ["Si", 0.875, 0.375, 0.1308], ["Si", 0.625, 0.625, 0.1308], ["Si", 0.875, 0.875, 0.1308], ["Si", 0.9999, 0.0021, 0.0845], ["Si", 0.2476, 0.2529, 0.0866], ["Si", 0.0027, 0.4952, 0.0894], ["Si", 0.2482, 0.7516, 0.0854], ["Si", 0.5057, 0.9936, 0.09], ["Si", 0.7498, 0.2523, 0.0863], ["Si", 0.4973, 0.5025, 0.0848], ["Si", 0.7484, 0.7517, 0.0866], ["Si", 0.1039, 0.3604, 0.043], ["Si", 0.385, 0.1217, 0.0499], ["Si", 0.1268, 0.8804, 0.0394], ["Si", 0.3651, 0.6206, 0.0394], ["Si", 0.6269, 0.3785, 0.0415], ["Si", 0.8756, 0.132, 0.0403], ["Si", 0.6149, 0.8682, 0.0416], ["Si", 0.8803, 0.6239, 0.0479], ["Si", 0.9537, 0.2655, 0.9841], ["Si", 0.2823, 0.995, 0.0022], ["Si", 0.0185, 0.723, 0.0021], ["Si", 0.2077, 0.5062, 0.0022], ["Si", 0.5168, 0.2268, 0.0031], ["Si", 0.7223, 0.0215, 0.0048], ["Si", 0.4651, 0.7709, 0.9962], ["Si", 0.7765, 0.4907, 0.0025], ["O", 0.1285, 0.7901, 0.5638], ["Ta", 0.121, 0.9122, 0.5223], ["O", 0.5091, 0.4212, 0.8146], ["O", 0.2443, 0.7427, 0.683], ["O", 0.1168, 0.6186, 0.9856], ["O", 0.272, 0.2902, 0.5576], ["Ta", 0.3877, 0.3519, 0.7701], ["O", 0.7201, 0.2707, 0.8797], ["O", 0.8223, 0.2308, 0.76], ["O", 0.872, 0.1983, 0.9395], ["Ta", 0.5408, 0.7379, 0.7998], ["Ta", 0.4228, 0.4644, 0.8646], ["O", 0.9382, 0.7694, 0.9608], ["O", 0.4958, 0.265, 0.5338], ["O", 0.4546, 0.6319, 0.6762], ["Ta", 0.1984, 0.9474, 0.8296], ["Ta", 0.8786, 0.864, 0.9146], ["O", 0.6296, 0.1296, 0.448], ["Ta", 0.5046, 0.6404, 0.6199], ["O", 0.7429, 0.7504, 0.4868], ["Ta", 0.976, 0.0161, 0.6195], ["O", 0.8809, 0.4637, 0.6256], ["O", 0.6622, 0.1604, 0.8066], ["O", 0.2266, 0.8223, 0.4817], ["O", 0.1466, 0.113, 0.6208], ["O", 0.9727, 0.4509, 0.4845], ["O", 0.5966, 0.7921, 0.6316], ["O", 0.2653, 0.2537, 0.7461], ["O", 0.6413, 0.6628, 0.7601], ["O", 0.1213, 0.4041, 0.6347], ["Ta", 0.7216, 0.3721, 0.6304], ["O", 0.9475, 0.2332, 0.8498], ["O", 0.4501, 0.0255, 0.4833], ["O", 0.3512, 0.3272, 0.8888], ["O", 0.176, 0.78, 0.8278], ["O", 0.1845, 0.1749, 0.8896], ["O", 0.7171, 0.573, 0.9646], ["Ta", 0.6474, 0.1733, 0.7432], ["O", 0.2456, 0.4229, 0.9603], ["Ta", 0.3448, 0.0641, 0.6356], ["Ta", 0.8706, 0.3604, 0.5262], ["O", 0.2836, 0.9186, 0.6176], ["O", 0.3077, 0.2444, 0.4742], ["O", 0.4181, 0.0986, 0.5812], ["Ta", 0.6398, 0.6386, 0.9149], ["O", 0.0744, 0.2497, 0.9508], ["O", 0.0533, 0.5523, 0.8382], ["O", 0.0128, 0.2981, 0.5572], ["O", 0.5158, 0.0559, 0.7549], ["O", 0.7824, 0.5774, 0.882], ["Ta", 0.374, 0.1452, 0.5186], ["Ta", 0.7162, 0.1233, 0.915], ["O", 0.0407, 0.1251, 0.724], ["Ta", 0.1925, 0.7637, 0.6242], ["O", 0.2553, 0.0952, 0.9649], ["Ta", 0.0181, 0.1347, 0.899], ["O", 0.2953, 0.045, 0.6979], ["O", 0.7694, 0.5088, 0.5263], ["Ta", 0.1432, 0.2774, 0.5981], ["O", 0.8061, 0.9588, 0.6262], ["Ta", 0.2087, 0.6038, 0.8164], ["O", 0.5388, 0.4915, 0.9074], ["O", 0.3768, 0.4892, 0.733], ["Ta", 0.2672, 0.2592, 0.9379], ["O", 0.5674, 0.6692, 0.8529], ["O", 0.2168, 0.9987, 0.7742], ["Ta", 0.921, 0.2345, 0.7057], ["O", 0.2289, 0.0424, 0.5297], ["O", 0.999, 0.9383, 0.4776], ["O", 0.4331, 0.2615, 0.9625], ["Ta", 0.4389, 0.3115, 0.5904], ["O", 0.3711, 0.8842, 0.9841], ["O", 0.8641, 0.696, 0.7865], ["O", 0.4153, 0.1999, 0.8116], ["O", 0.9961, 0.9988, 0.5616], ["O", 0.8005, 0.2637, 0.4832], ["O", 0.5771, 0.2725, 0.6244], ["O", 0.3576, 0.979, 0.8506], ["O", 0.3114, 0.5982, 0.868], ["O", 0.768, 0.9794, 0.9569], ["O", 0.1868, 0.624, 0.7553], ["Al", 0.4283, 0.9686, 0.7187], ["O", 0.5727, 0.673, 0.5574], ["O", 0.7724, 0.3134, 0.5741], ["O", 0.6278, 0.627, 0.4394], ["O", 0.382, 0.669, 0.7913], ["O", 0.8201, 0.0282, 0.8816], ["O", 0.757, 0.3111, 0.6858], ["O", 0.0048, 0.3795, 0.7073], ["O", 0.5731, 0.9024, 0.8128], ["O", 0.2766, 0.4377, 0.8102], ["O", 0.8778, 0.3958, 0.9824], ["O", 0.538, 0.298, 0.7355], ["O", 0.3241, 0.2494, 0.6351], ["O", 0.6304, 0.1355, 0.9807], ["Ta", 0.6785, 0.9172, 0.6633], ["O", 0.1198, 0.6244, 0.4532], ["Ta", 0.8017, 0.2822, 0.8262], ["O", 0.644, 0.5222, 0.6316], ["O", 0.1241, 0.1194, 0.4444], ["O", 0.5166, 0.7173, 0.9514], ["O", 0.4362, 0.8181, 0.7368], ["O", 0.7186, 0.7977, 0.9089], ["Ta", 0.3427, 0.6626, 0.7254], ["Al", 0.196, 0.1142, 0.7361], ["Al", 0.7875, 0.6911, 0.7368], ["O", 0.0698, 0.6405, 0.6352], ["O", 0.0118, 0.9857, 0.9289], ["O", 0.7088, 0.07, 0.699], ["O", 0.516, 0.5055, 0.4877], ["O", 0.4425, 0.4772, 0.5941], ["O", 0.0558, 0.8886, 0.644], ["O", 0.9302, 0.175, 0.6471], ["Ta", 0.502, 0.0647, 0.8289], ["O", 0.3389, 0.6881, 0.6045], ["O", 0.0571, 0.0178, 0.8493], ["O", 0.4975, 0.995, 0.666], ["O", 0.5661, 0.0849, 0.8855], ["Ta", 0.6447, 0.6141, 0.5098], ["Ta", 0.9877, 0.5187, 0.6657], ["Ta", 0.8915, 0.614, 0.8376], ["O", 0.9344, 0.7662, 0.8691], ["O", 0.7478, 0.8211, 0.7045], ["O", 0.8807, 0.6035, 0.7018], ["O", 0.8266, 0.4452, 0.8151]]}, "definitions": "The barrier for holes is the channel's valence edge less the insulator's, and that for electrons is the insulator's conduction edge less the channel's. By our own rule, the glass's valence edge passes over one filled level for every 20 anions, which in oxides usually puts it 0.2 to 0.7 eV under the highest, and with nitrogen can put it further. Its conduction edge passes over up to as many empty levels that are spread over fewer than ten atoms.", "run_times": ["r²SCAN and HSE06 on the channel's crystal in our DFT code (8 atoms): 26 s on 16 vCPUs (Intel Xeon).", "melt, quench and vibrations of the glass with PET-MAD, 6 runs (102 atoms): 797 to 1,451 s each on 4 vCPUs (AMD EPYC, Intel Xeon).", "r²SCAN relaxation of the glass in our DFT code, 6 runs (102 atoms): 92 to 294 s each on 16 vCPUs (AMD EPYC).", "levels of the glass in our DFT code, once with HSE06 and twice with dielectric-dependent PBE0, 6 runs (102 atoms): 207 to 438 s each on 16 vCPUs (AMD EPYC, Intel Xeon).", "melt and quench of the insulator on the channel with PET-MAD, 10 runs (213 atoms): 457 to 1,401 s each on 16 vCPUs (AMD EPYC, Intel Xeon).", "r²SCAN relaxation of the stack in our DFT code, 10 runs (213 atoms): 95 to 152 s each on 16 vCPUs (AMD EPYC, Intel Xeon)."]}